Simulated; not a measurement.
{"formula": "Pt5Se4", "space_group": "P2_1/c", "property": "relaxed structure and ground state", "method": {"name": "r²SCAN+D3", "program": "dft", "in_general": "The crystal is relaxed with density functional theory in a plane-wave PAW code, using r²SCAN+D3, with spin. That is r²SCAN, a meta-GGA functional, with the D3(BJ) correction for dispersion forces. DFT starts from a learned potential's guess (PET-MAD or PET-OMat) where that lies near the starting structure, and from the starting structure too where the guess goes far. A few collinear magnetic orders are tried wherever a moment survives, and the relaxation keeps the starting symmetry unless such an order lowers it. All this is at 0 K, for perfectly ordered crystals, without zero-point energy, spin–orbit coupling or a Hubbard U. D3 adds an attraction between pairs of atoms, whose strength goes by their elements and their numbers of neighbours. It is used with Becke–Johnson damping and without its three-body term. D4 has one, but its pair terms differ too, since they depend on charges and have other fitted numbers. In the binding between layers, chains or molecules, that difference outweighed the triples in about half of 38 crystals that we compared. For some elements the pairs' strength can change abruptly with the number of neighbours, which put steps of up to 75 meV per atom in the energies of their measured crystals as we scaled the cells. Such steps turned up with Cr, Mn, Fe, Co, Ni, Ge, Mo, Tc, Ru, Pd, In, Sn, W, Re, Tl and Pb, though seldom with some of them."}, "values": {"volume_Å3_per_atom": 18.49, "density_g_per_cm3": 12.89, "formation_energy_eV_per_atom": -0.369, "band_gap_eV": 0.0, "magnetic_order": "none"}, "structure": {"cell": {"a": 6.596, "b": 4.62, "c": 11.145, "beta": 101.57}, "sites": [["Pt", "2a", 0, 0, 0], ["Pt", "4e", 0.223, 0.1618, 0.6736], ["Pt", "4e", 0.3316, 0.6681, 0.0023], ["Se", "4e", 0.089, 0.1352, 0.3617], ["Se", "4e", 0.4859, 0.5397, 0.3555]], "relaxed_in": "r²SCAN+D3", "starting_structure": "a measured one from the Crystallography Open Database", "before_relaxation": {"space_group": "P2_1/c", "cell": {"a": 6.577, "b": 4.61, "c": 11.122, "beta": 101.59}, "sites": [["Pt", "2a", 0, 0, 0], ["Pt", "4e", 0.223, 0.163, 0.674], ["Pt", "4e", 0.331, 0.67, 0.003], ["Se", "4e", 0.089, 0.132, 0.364], ["Se", "4e", 0.491, 0.532, 0.359]]}}, "measured": ["Measured at an unlisted temperature: a = 6.577 Å, b = 4.610 Å, c = 11.122 Å and β = 101.59° (Matković and Schubert, Journal of the Less Common Metals, 1977; COD 9012387). The relaxed volume is 0.7% larger. In the measured cell, the relaxed fractional coordinates put every atom within 0.06 Å of its measured place."], "notes_on_the_results": {"notes": ["Relaxed Pt₅Se₄: space group P2_1/c, 18 atoms in the primitive cell, 18.49 Å³ per atom, 12.89 g/cm³", "Neighbours: Pt1 has 2 Se at 2.43 Å and 4 Pt (2 at 2.67 and 2 at 2.68 Å). Pt2 has 4 Se (2 at 2.44, 1 at 2.56 and 1 at 2.61 Å) and 2 Pt at 2.65 and 2.68 Å [PtSe₄, with angles of 77 to 163°; 1 more Se at 3.41 Å]. Pt3 has 3 Se (1 at 2.44, 1 at 2.48 and 1 at 2.49 Å) and 3 Pt (1 at 2.65, 1 at 2.67 and 1 at 2.72 Å). Se1 has 4 Pt (1 at 2.43, 2 at 2.44 and 1 at 2.61 Å). Se2 has 4 Pt at 2.44 to 2.56 Å.", "Formation energy: −0.369 eV per atom, from fcc Pt (space group Fm-3m) and trigonal Se (space group P3_121).", "Magnetism: no moments. No lower state came from starting with parallel spins.", "Band gap (r²SCAN+D3): none, so it is a metal. The density of states at the Fermi level, averaged over about 0.1 eV, is 0.31 per eV per atom."]}, "run_times": {"this_calculation": ["r²SCAN+D3 single point (18 atoms, 32 k-points, spin-polarised): 24 s on 4 vCPUs (AMD EPYC).", "r²SCAN+D3 single point, 4 runs (18 atoms): from 7 s (108 k-points, light settings) to 15 s (288 k-points) on 16 vCPUs (AMD EPYC), summing to 47 s.", "r²SCAN+D3 relaxation (18 atoms, 120 k-points, 5 steps): 24 s on 16 vCPUs (AMD EPYC).", "r²SCAN+D3 single point with band energies (18 atoms, 144 k-points, bands at 213 k-points): 25 s on 16 vCPUs (AMD EPYC).", "s-dftd3, D3 dispersion energies at several volumes (18 atoms): 1 s on 4 vCPUs (AMD EPYC).", "Together these used 27 vCPU-minutes."]}}